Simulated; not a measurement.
{"formula": "Sr10Mg2Fe3Mo5O30", "space_group": "P-1", "property": "electric field gradients and quadrupole couplings", "method": {"name": "r²SCAN+U (U = 2.5 eV on Fe and 2.7 eV on Mo)", "program": "dft", "known_error": "In our tests on 74 crystals, none a known magnet or with a U, 83 quadrupole couplings lay typically 10% from the measured ones, but small ones can be far off, and in four salts with nearly degenerate d orbitals Fe's Mössbauer splittings were mostly 1.6 to 3 times too large."}, "notes": ["The gradients are for atoms at rest. Vzz is the tensor's principal value of largest size. A coupling is the size of eQVzz/h, for the isotope's tabulated quadrupole moment Q (Stone, IAEA, INDC(NDS)-0833, 2021). A site's number counts its element's sites in the structure's order.", "The remaining notes are on the crystal's structure and ground state.", "The crystal's structure is within 0.1 Å of space group C2/m.", "The gap in r²SCAN+U may be too narrow, but a U on Mo or W can also open a gap in a crystal that is really a metal.", "r²SCAN+U can choose the wrong magnetic order, or give one to a crystal that really has none."], "caution": "Some of these results are doubtful; see the notes after them.", "values": {"sites": {"Sr1": {"Vzz_1e21_V_per_m2": -3.04, "asymmetry": 0.27, "isotope": "87Sr", "quadrupole_coupling_size_MHz": 22.4, "highest_NQR_line_MHz": 3.71}, "Sr2": {"Vzz_1e21_V_per_m2": -3.69, "asymmetry": 0.38, "isotope": "87Sr", "quadrupole_coupling_size_MHz": 27.2, "highest_NQR_line_MHz": 4.47}, "Sr3": {"Vzz_1e21_V_per_m2": 2.96, "asymmetry": 0.63, "isotope": "87Sr", "quadrupole_coupling_size_MHz": 21.8, "highest_NQR_line_MHz": 3.52}, "Sr4": {"Vzz_1e21_V_per_m2": -3.21, "asymmetry": 0.45, "isotope": "87Sr", "quadrupole_coupling_size_MHz": 23.7, "highest_NQR_line_MHz": 3.88}, "Sr5": {"Vzz_1e21_V_per_m2": -3.08, "asymmetry": 0.18, "isotope": "87Sr", "quadrupole_coupling_size_MHz": 22.7, "highest_NQR_line_MHz": 3.78}, "Mg": {"Vzz_1e21_V_per_m2": -0.62, "asymmetry": 0.78, "Vzz_axis": "towards a neighbouring O", "isotope": "25Mg", "quadrupole_coupling_size_MHz": 2.97, "highest_NQR_line_MHz": 0.816}, "Fe1": {"Vzz_1e21_V_per_m2": -3.12, "asymmetry": 0.31}, "Fe2": {"Vzz_1e21_V_per_m2": 1.57, "asymmetry": 0.79}, "Mo1": {"Vzz_1e21_V_per_m2": 1.87, "asymmetry": 0.56, "isotope": "95Mo", "quadrupole_coupling_size_MHz": 0.996, "highest_NQR_line_MHz": 0.283}, "Mo2": {"Vzz_1e21_V_per_m2": 6.7, "asymmetry": 0.5, "isotope": "95Mo", "quadrupole_coupling_size_MHz": 3.57, "highest_NQR_line_MHz": 1.02}, "Mo3": {"Vzz_1e21_V_per_m2": 3.83, "asymmetry": 0.43, "isotope": "95Mo", "quadrupole_coupling_size_MHz": 2.04, "highest_NQR_line_MHz": 0.59}, "O1": {"Vzz_1e21_V_per_m2": -3.09, "asymmetry": 0.62, "isotope": "17O", "quadrupole_coupling_size_MHz": 1.92, "highest_NQR_line_MHz": 0.539}, "O2": {"Vzz_1e21_V_per_m2": 0.63, "asymmetry": 0.83, "isotope": "17O", "quadrupole_coupling_size_MHz": 0.393, "highest_NQR_line_MHz": 0.107}, "O3": {"Vzz_1e21_V_per_m2": 2.47, "asymmetry": 0.44, "isotope": "17O", "quadrupole_coupling_size_MHz": 1.53, "highest_NQR_line_MHz": 0.442}, "O4": {"Vzz_1e21_V_per_m2": -0.31, "asymmetry": 0.22, "isotope": "17O", "quadrupole_coupling_size_MHz": 0.194, "highest_NQR_line_MHz": 0.058}, "O5": {"Vzz_1e21_V_per_m2": 4.68, "asymmetry": 0.7, "isotope": "17O", "quadrupole_coupling_size_MHz": 2.89, "highest_NQR_line_MHz": 0.805}, "O6": {"Vzz_1e21_V_per_m2": 3.75, "asymmetry": 0.37, "isotope": "17O", "quadrupole_coupling_size_MHz": 2.32, "highest_NQR_line_MHz": 0.679}, "O7": {"Vzz_1e21_V_per_m2": 4.15, "asymmetry": 0.23, "isotope": "17O", "quadrupole_coupling_size_MHz": 2.57, "highest_NQR_line_MHz": 0.763}, "O8": {"Vzz_1e21_V_per_m2": 4.99, "asymmetry": 0.42, "isotope": "17O", "quadrupole_coupling_size_MHz": 3.09, "highest_NQR_line_MHz": 0.897}, "O9": {"Vzz_1e21_V_per_m2": -0.75, "asymmetry": 0.62, "isotope": "17O", "quadrupole_coupling_size_MHz": 0.467, "highest_NQR_line_MHz": 0.132}, "O10": {"Vzz_1e21_V_per_m2": 2.88, "asymmetry": 0.15, "isotope": "17O", "quadrupole_coupling_size_MHz": 1.78, "highest_NQR_line_MHz": 0.533}, "O11": {"Vzz_1e21_V_per_m2": 4.36, "asymmetry": 0.39, "isotope": "17O", "quadrupole_coupling_size_MHz": 2.7, "highest_NQR_line_MHz": 0.787}, "O12": {"Vzz_1e21_V_per_m2": -0.73, "asymmetry": 0.5, "isotope": "17O", "quadrupole_coupling_size_MHz": 0.45, "highest_NQR_line_MHz": 0.129}, "O13": {"Vzz_1e21_V_per_m2": 2.87, "asymmetry": 0.3, "isotope": "17O", "quadrupole_coupling_size_MHz": 1.78, "highest_NQR_line_MHz": 0.524}, "O14": {"Vzz_1e21_V_per_m2": 0.67, "asymmetry": 0.47, "isotope": "17O", "quadrupole_coupling_size_MHz": 0.418, "highest_NQR_line_MHz": 0.12}, "O15": {"Vzz_1e21_V_per_m2": 4.92, "asymmetry": 0.49, "isotope": "17O", "quadrupole_coupling_size_MHz": 3.04, "highest_NQR_line_MHz": 0.875}}}, "structure": {"cell": {"a": 8.002, "b": 9.656, "c": 9.638, "alpha": 79.91, "beta": 65.49, "gamma": 65.61}, "sites": [["Sr", "2i", 0.0497, 0.0961, 0.3036], ["Sr", "2i", 0.1495, 0.298, 0.8979], ["Sr", "2i", 0.247, 0.5007, 0.4994], ["Sr", "2i", 0.3457, 0.703, 0.1032], ["Sr", "2i", 0.451, 0.9022, 0.6968], ["Mg", "2i", 0.2022, 0.3978, 0.1979], ["Fe", "1a", 0, 0, 0], ["Fe", "2i", 0.3999, 0.8046, 0.3998], ["Mo", "1d", 0.5, 0, 0], ["Mo", "2i", 0.0975, 0.2054, 0.5999], ["Mo", "2i", 0.3007, 0.5988, 0.7999], ["O", "2i", 0.0567, 0.6144, 0.2717], ["O", "2i", 0.0573, 0.6035, 0.8043], ["O", "2i", 0.0767, 0.0766, 0.7801], ["O", "2i", 0.1276, 0.32, 0.419], ["O", "2i", 0.1539, 0.795, 0.396], ["O", "2i", 0.1471, 0.7817, 0.9259], ["O", "2i", 0.255, 1.0133, 0.4737], ["O", "2i", 0.247, -0.0015, 0.0046], ["O", "2i", 0.2783, 0.4737, 0.9753], ["O", "2i", 0.3229, 0.7267, 0.6201], ["O", "2i", 0.3482, 0.2075, 0.5963], ["O", "2i", 0.3513, 0.1753, 0.1239], ["O", "2i", 0.4518, 0.4255, 0.6709], ["O", "2i", 0.4636, 0.3938, 0.2015], ["O", "2i", 0.4791, 0.8668, 0.1847]], "relaxed_in": "r²SCAN+U (U = 2.5 eV on Fe and 2.7 eV on Mo)", "starting_structure": "a calculated one from the Materials Project"}, "ground_state": {"method": "r²SCAN+U", "program": "dft", "energy_above_hull_meV_per_atom": 5, "magnetic_order": "antiferromagnetic"}, "notes_on_the_results": {"notes": ["The gradients are those of the magnetic state, whose order, uneven filling of the orbitals or slight distortion can give a site a gradient or an asymmetry that the structure's symmetry forbids. Where it makes a site's atoms differ, the largest is given. Vzz runs from −3.04 to −2.90 at Sr1, from +2.86 to +2.96 at Sr3, from −3.21 to −3.07 at Sr4, from −1.34 to +1.57 at Fe2, from +6.10 to +6.70 at Mo2, from +3.60 to +3.83 at Mo3, from +0.62 to +0.63 at O2, from −0.31 to +0.30 at O4, from +4.35 to +4.99 at O8, from −0.75 to −0.68 at O9, from +2.73 to +2.88 at O10, from +4.20 to +4.36 at O11, from +0.65 to +0.67 at O14 and from +4.35 to +4.92 at O15. An NQR line leaves out the hyperfine field of that order, which would split it.", "Where the asymmetry is near 1, Vzz's sign and axis say little.", "The remaining notes are on the crystal's structure and ground state.", "The crystal's relaxation moved far from the starting structure.", "In its magnetic order, a distortion shifts atoms by up to 0.02 Å, which is averaged out in the structure that is given.", "The electrons with a U may settle in several states, and this is the lowest that a search found in this cell."]}, "run_times": {"this_property": ["r²SCAN+U single point with electric field gradients (100 atoms, 40 k-points, spin-polarised): 16 min on 32 vCPUs (AMD EPYC)."]}}